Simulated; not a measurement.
{"material": "amorphous SiO₂/largely crystalline HfO₂ with an oxide layer of 50% Lu and 50% Pa", "family": "dipole layers between amorphous silica and largely crystalline hafnia", "design": {"dopant": "Lu", "codopant": "Pa", "share": 50}, "added_cations_1e14_per_cm2": {"Lu": 3.63, "Pa": 3.63}, "method": "Learned potentials made this structure. NEP89 quenched the two films, and PET-MAD relaxed them, and then, with every mass set to 25 u, melted the middle of the stack at 5000 K, held it at 3200 K for 4.5 ps, cooled it to 1400 K in 9 ps and then to 100 K, and relaxed it. r²SCAN at 500 eV (PAW, Γ point, dipole correction) then relaxed it for up to 12 steps, towards 0.12 eV/Å. Atoms tagged 0 stayed where the potentials put them, and those tagged 2 moved as one body. The undoped stacks' and crystalline oxides' values were calculated beforehand in the DFT code, with the same PAW files. A threshold shift is the vacuum step of a blank, which is the same stack with a layer of HfO₂, less this stack's.", "check_against_measurements": "This method missed its check: for six elements, differences between mean shifts were 0.32 V off, where 0.25 was allowed and predicting no change gives 0.44. That supports a large change's direction, and not its size. The other quantities are unchecked. No measured shift was compared for Lu. No measured shift was compared for Pa.", "limits": "There is no silicon channel, gate metal or fixed charge, and the layer was put at the interface by hand. The potentials have no explicit long-range electrostatics. PET-MAD's energies favour large dipoles more than r²SCAN's do, so it probably exaggerates differences between layers. The slab's free faces can set its gap. The melt's height is fixed by an assumed volume for each oxide, which the added thickness mostly repeats.", "note": "This is one small glass. Its step scatters from glass to glass by 0.6 to 1.2 V, depending on the layer, so only the mean of many is a prediction. A state's shares are as the DFT code divides it among the atoms, and another division would give other shares.", "zero_of_the_shifts": "The blank only adds HfO₂ to HfO₂, which should shift nothing, yet its vacuum step lies 0.26 ± 0.05 V from that of the stack with no layer, for an unknown cause. So the zero of these shifts is unsure by about that much, and those from the blank were mostly more negative than the measured ones.", "threshold_shift_of_all_cells_V": {"mean": 0.011, "standard_error": 0.061, "cells": 128, "mean_from_the_stack_with_no_layer": 0.276}, "r2SCAN": {"vacuum_step_hafnia_less_silica_eV": -1.872, "slab_gap_eV": 2.853, "highest_filled_state_shares": {"Si": 0.03, "O": 0.94, "Hf": 0.0, "Pa": 0.0, "Lu": 0.03}, "lowest_empty_state_shares": {"Si": 0.0, "O": 0.11, "Hf": 0.01, "Pa": 0.87, "Lu": 0.0}, "threshold_shift_V": 0.346, "largest_force_left_eV_per_angstrom": 0.076, "dopants": {"Lu": {"effective_coordination_number": 4.83, "oxygen_bond_angstrom": 2.186, "share_of_its_oxygens_on_Si": 0.73, "share_of_its_oxygens_on_Hf": 0.07}, "Pa": {"effective_coordination_number": 5.22, "oxygen_bond_angstrom": 2.178, "share_of_its_oxygens_on_Si": 0.24, "share_of_its_oxygens_on_Hf": 0.52}}, "Si_O_Si_bridges": 40, "oxygens_on_one_Si": 16, "O_O_bonds": 0}, "structure_from_the_learned_potentials": {"cell_angstrom": [10.5, 10.5, 29.0], "elements": "Si Si O O Si O Si O Si Si O O O O O O Si O O Si O O Si O O O O O Si O O O O Si O O Si Si O O Si O Si Si O O Si Si O O O O O O Si O O O O O O O Si O O Si O Si Si O O Si O O O Hf Hf O Hf Hf O Hf Hf O O O O O O Hf O O O O O O O O O Hf Hf O O O Hf Hf O O O Hf O O O O Hf O Hf O O Hf Hf O Hf Hf Hf Hf O O O O O Hf O Hf O O O O O Hf O O O Hf Pa O O O O O O O O Lu Pa O O Lu O Lu O Pa Pa O O O Lu O", "tags": "101011110001111000100001101100000001100111100011101010011100011000010001112212221112122122111221222121121112122221211122121121211122221121211122111111111111111111111111", "positions_angstrom": [[1.26, 9.021, 13.859], [3.743, 7.962, 6.064], [1.372, 10.243, 14.935], [6.683, 7.696, 7.959], [8.275, 8.845, 15.355], [1.185, 7.783, 9.399], [4.011, 7.705, 13.016], [2.706, 5.614, 9.111], [7.82, 4.75, 7.117], [2.595, 2.684, 7.393], [5.491, 1.182, 6.23], [3.063, 2.825, 11.804], [4.103, 3.974, 14.15], [7.121, 8.63, 12.185], [6.158, 9.659, 9.992], [7.615, 5.301, 8.635], [2.109, 6.927, 8.373], [10.08, 1.79, 8.23], [6.396, 6.918, 10.394], [6.416, 6.373, 8.843], [4.412, 10.348, 8.192], [3.906, 3.559, 7.712], [4.159, 0.345, 6.656], [8.938, 0.722, 12.106], [4.532, 8.22, 11.572], [9.396, 4.462, 6.953], [5.608, 2.228, 12.385], [4.34, 0.896, 10.555], [6.806, 7.455, 6.347], [1.114, 6.364, 7.241], [6.284, 1.548, 8.727], [2.072, 2.208, 8.829], [2.573, 7.153, 5.212], [4.028, 4.717, 8.833], [5.128, 5.672, 8.18], [0.706, 7.638, 14.528], [10.034, 7.969, 9.536], [6.64, 1.864, 7.161], [7.368, 5.939, 6.091], [2.752, 8.6, 13.418], [1.452, 3.125, 12.119], [9.393, 6.831, 10.484], [10.101, 10.37, 11.416], [9.496, 8.738, 6.419], [3.752, 9.564, 5.764], [1.523, 3.654, 6.72], [4.13, 1.595, 11.99], [0.638, 2.002, 9.533], [4.7, 4.275, 10.212], [0.493, 5.216, 5.024], [6.856, 8.82, 16.086], [6.892, 3.44, 6.884], [8.239, 2.506, 14.327], [9.544, 8.254, 7.98], [1.056, 6.641, 5.649], [9.577, 9.318, 10.319], [0.662, 0.714, 10.5], [0.627, 3.223, 10.677], [3.296, 7.754, 7.628], [2.926, 1.389, 6.503], [8.011, 1.134, 6.764], [0.366, 9.502, 12.603], [2.831, 5.021, 13.927], [10.473, 7.84, 5.467], [5.292, 7.533, 5.731], [9.605, 1.288, 6.736], [10.063, 10.273, 6.354], [5.322, 0.404, 9.387], [0.107, 3.94, 6.016], [7.954, 8.522, 5.877], [10.096, 2.412, 5.627], [6.043, 8.438, 11.023], [3.049, 2.318, 19.735], [5.594, 9.309, 20.326], [1.828, 4.059, 22.159], [8.548, 0.558, 23.541], [5.305, 7.707, 16.132], [4.546, 7.564, 21.966], [3.301, 0.56, 23.55], [5.962, 2.31, 22.44], [8.488, 9.212, 19.757], [4.205, 4.169, 16.34], [1.782, 9.214, 18.636], [9.798, 4.062, 21.955], [0.084, 2.365, 20.123], [9.797, 0.561, 21.959], [4.597, 2.314, 23.917], [2.854, 0.335, 18.033], [4.547, 0.564, 21.963], [0.714, 5.81, 22.441], [7.872, 3.812, 18.959], [0.555, 9.234, 20.321], [8.471, 6.096, 19.67], [9.796, 7.561, 21.956], [1.827, 7.562, 22.161], [0.375, 0.256, 18.295], [9.845, 2.313, 23.915], [7.405, 9.311, 23.965], [7.404, 5.806, 23.97], [6.884, 5.634, 18.528], [5.962, 9.31, 22.443], [0.834, 2.063, 13.113], [2.966, 7.484, 18.336], [2.154, 2.31, 23.976], [9.626, 7.691, 19.897], [9.527, 0.418, 19.749], [5.748, 5.781, 20.309], [2.155, 9.311, 23.975], [3.156, 9.302, 20.065], [3.299, 7.56, 23.552], [7.076, 0.56, 22.149], [4.547, 4.068, 21.965], [1.827, 0.56, 22.162], [9.381, 8.447, 16.502], [0.714, 2.31, 22.444], [5.655, 2.321, 20.216], [6.617, 2.255, 18.238], [5.386, 4.153, 18.249], [9.846, 9.306, 23.915], [8.551, 7.557, 23.542], [9.635, 4.194, 19.791], [7.404, 2.308, 23.964], [4.378, 0.47, 19.747], [4.479, 7.613, 19.841], [0.713, 9.31, 22.444], [1.786, 5.881, 18.796], [7.077, 4.06, 22.15], [5.401, 0.73, 18.099], [7.007, 5.146, 12.964], [8.601, 10.256, 14.671], [7.074, 7.558, 22.157], [3.299, 4.06, 23.552], [9.846, 5.808, 23.912], [8.55, 4.058, 23.54], [9.506, 5.012, 14.642], [8.247, 1.273, 18.59], [4.596, 5.811, 23.927], [3.806, 8.985, 16.251], [2.154, 5.811, 23.972], [4.213, 4.02, 19.897], [3.192, 5.767, 20.226], [0.461, 5.815, 20.369], [4.598, 9.313, 23.921], [5.96, 5.808, 22.448], [1.61, 2.22, 17.975], [5.637, 0.56, 14.862], [0.44, 7.449, 18.276], [2.941, 4.36, 18.026], [3.599, 6.102, 12.891], [0.459, 2.26, 16.382], [2.58, 5.397, 15.484], [3.583, 0.651, 13.148], [8.474, 7.498, 14.387], [5.144, 4.351, 12.181], [10.041, 6.552, 15.905], [0.334, 4.44, 18.199], [5.136, 7.772, 14.13], [7.217, 0.863, 13.333], [3.32, 2.347, 16.321], [8.252, 6.862, 12.254], [5.677, 7.26, 18.183], [7.458, 4.341, 14.995], [3.74, 0.349, 15.302], [5.604, 5.643, 15.919], [1.593, 4.534, 12.995], [8.184, 5.69, 16.82], [10.203, 1.299, 14.607], [6.27, 3.071, 16.254]]}, "structure_after_r2SCAN": {"cell_angstrom": [10.5, 10.5, 29.0], "elements": "Si Si O O Si O Si O Si Si O O O O O O Si O O Si O O Si O O O O O Si O O O O Si O O Si Si O O Si O Si Si O O Si Si O O O O O O Si O O O O O O O Si O O Si O Si Si O O Si O O O Hf Hf O Hf Hf O Hf Hf O O O O O O Hf O O O O O O O O O Hf Hf O O O Hf Hf O O O Hf O O O O Hf O Hf O O Hf Hf O Hf Hf Hf Hf O O O O O Hf O Hf O O O O O Hf O O O Hf Pa O O O O O O O O Lu Pa O O Lu O Lu O Pa Pa O O O Lu O", "tags": "101011110001111000100001101100000001100111100011101010011100011000010001112212221112122122111221222121121112122221211122121121211122221121211122111111111111111111111111", "positions_angstrom": [[1.313, 8.947, 13.755], [3.743, 7.962, 6.064], [1.355, 10.065, 14.929], [6.683, 7.696, 7.959], [8.272, 8.695, 15.117], [1.194, 7.781, 9.404], [3.95, 7.647, 12.796], [2.711, 5.615, 9.119], [7.82, 4.75, 7.117], [2.595, 2.684, 7.393], [5.491, 1.182, 6.23], [2.973, 2.828, 11.647], [3.887, 4.074, 13.933], [7.064, 8.702, 12.152], [6.21, 9.69, 9.937], [7.615, 5.301, 8.635], [2.109, 6.927, 8.373], [10.08, 1.79, 8.23], [6.434, 6.933, 10.398], [6.416, 6.373, 8.843], [4.412, 10.348, 8.192], [3.906, 3.559, 7.712], [4.159, 0.345, 6.656], [8.962, 0.702, 11.994], [4.487, 8.24, 11.388], [9.396, 4.462, 6.953], [5.503, 2.228, 12.398], [4.345, 0.832, 10.596], [6.806, 7.455, 6.347], [1.114, 6.364, 7.241], [6.284, 1.548, 8.727], [2.072, 2.208, 8.829], [2.573, 7.153, 5.212], [4.028, 4.717, 8.833], [5.128, 5.672, 8.18], [0.755, 7.479, 14.17], [10.045, 7.909, 9.504], [6.64, 1.864, 7.161], [7.368, 5.939, 6.091], [2.842, 8.684, 13.302], [1.364, 3.113, 11.973], [9.399, 6.729, 10.386], [10.126, 10.341, 11.324], [9.496, 8.738, 6.419], [3.752, 9.564, 5.764], [1.523, 3.654, 6.72], [4.02, 1.606, 11.981], [0.628, 1.969, 9.483], [4.733, 4.244, 10.171], [0.493, 5.216, 5.024], [6.928, 8.54, 15.953], [6.892, 3.44, 6.884], [8.149, 2.272, 14.125], [9.544, 8.254, 7.98], [1.056, 6.641, 5.649], [9.562, 9.21, 10.349], [0.687, 0.642, 10.396], [0.499, 3.196, 10.572], [3.296, 7.754, 7.628], [2.926, 1.389, 6.503], [8.011, 1.134, 6.764], [0.397, 9.609, 12.592], [2.596, 5.095, 13.698], [10.473, 7.84, 5.467], [5.292, 7.533, 5.731], [9.605, 1.288, 6.736], [10.063, 10.273, 6.354], [5.31, 0.418, 9.38], [0.107, 3.94, 6.016], [7.954, 8.522, 5.877], [10.096, 2.412, 5.627], [6.029, 8.476, 10.958], [2.788, 2.055, 19.331], [5.286, 9.1, 19.864], [1.508, 3.803, 21.698], [8.228, 0.302, 23.08], [5.309, 7.534, 15.818], [4.226, 7.308, 21.504], [2.981, 0.304, 23.089], [5.642, 2.053, 21.979], [8.206, 8.943, 19.274], [4.001, 4.001, 16.018], [1.492, 8.986, 18.157], [9.478, 3.806, 21.494], [-0.217, 2.128, 19.659], [9.477, 0.305, 21.497], [4.277, 2.057, 23.456], [2.586, 0.11, 17.591], [4.227, 0.308, 21.502], [0.394, 5.554, 21.979], [7.662, 3.579, 18.295], [0.257, 8.954, 19.848], [8.149, 5.821, 19.234], [9.476, 7.305, 21.494], [1.507, 7.306, 21.699], [0.128, 0.07, 17.896], [9.525, 2.056, 23.454], [7.085, 9.055, 23.503], [7.084, 5.55, 23.508], [6.579, 5.393, 18.015], [5.642, 9.054, 21.981], [0.8, 2.032, 12.957], [2.692, 7.237, 17.936], [1.834, 2.054, 23.515], [9.318, 7.411, 19.432], [9.244, 0.142, 19.313], [5.445, 5.486, 19.834], [1.835, 9.055, 23.514], [2.844, 9.09, 19.6], [2.979, 7.304, 23.091], [6.756, 0.304, 21.688], [4.227, 3.811, 21.504], [1.507, 0.304, 21.701], [9.509, 8.365, 16.123], [0.394, 2.054, 21.983], [5.398, 2.031, 19.746], [6.344, 2.007, 17.794], [5.137, 3.856, 17.861], [9.526, 9.05, 23.454], [8.231, 7.3, 23.08], [9.33, 3.964, 19.324], [7.084, 2.052, 23.502], [4.073, 0.237, 19.266], [4.189, 7.394, 19.404], [0.393, 9.053, 21.982], [1.543, 5.631, 18.423], [6.757, 3.804, 21.689], [5.055, 0.524, 17.52], [6.982, 5.022, 12.861], [8.462, 10.106, 14.424], [6.754, 7.302, 21.696], [2.979, 3.804, 23.09], [9.526, 5.551, 23.451], [8.23, 3.801, 23.078], [9.457, 4.859, 14.324], [7.933, 0.996, 18.196], [4.276, 5.555, 23.466], [3.781, 8.724, 15.988], [1.834, 5.555, 23.51], [3.934, 3.786, 19.473], [2.892, 5.526, 19.862], [0.141, 5.565, 19.93], [4.278, 9.056, 23.46], [5.64, 5.552, 21.987], [1.313, 2.028, 17.601], [5.588, 0.021, 14.521], [0.181, 7.133, 17.843], [2.702, 4.131, 17.678], [3.309, 6.146, 12.615], [0.169, 2.104, 16.029], [2.313, 5.38, 15.275], [3.424, 0.774, 13.197], [8.486, 7.378, 14.126], [5.096, 4.333, 12.129], [10.043, 6.397, 15.551], [0.119, 4.164, 17.816], [5.143, 7.405, 13.824], [7.09, 0.589, 13.053], [3.084, 2.205, 16.017], [8.15, 6.76, 12.072], [5.485, 7.116, 17.867], [7.503, 4.073, 14.781], [3.772, 0.201, 15.278], [5.561, 5.448, 15.877], [1.396, 4.538, 12.786], [8.155, 5.552, 16.416], [10.139, 1.03, 14.254], [6.014, 2.824, 15.814]]}, "run_times": ["melt and quench of 2 cells with the learned potential PET-MAD, 64 runs (168 atoms): 2,762 to 5,632 s each on 4 vCPUs (AMD EPYC, Intel Xeon).", "r²SCAN relaxation, 128 runs (168 atoms): 359 to 2,607 s each on 16 vCPUs (AMD EPYC, Intel Xeon).", "HSE06 single point, 4 runs (168 atoms): 468 to 1,078 s each on 16 vCPUs (AMD EPYC, Intel Xeon)."]}